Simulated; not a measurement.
{"formula": "Rb2K3InI6", "space_group": "C2/m", "property": "effective masses", "method": {"name": "r²SCAN+rVV10 without spin–orbit coupling or phonons, as the bare bands' conductivity masses, averaged over each edge's carriers at 300 K", "program": "The DFT code and BoltzTraP2 26.3.1", "known_error": "In our tests against HSE06 with spin–orbit coupling, r²SCAN's mean masses were 8% off for the electrons of 12 semiconductors and 13% off for the holes of nine, which were mostly too light."}, "notes": ["A carrier's mass is the harmonic mean over directions.", "The distance to the next band is the least at one k-point, among the states within 0.1 eV of the edge.", "Spin–orbit coupling on its heavy atoms can change the masses markedly.", "Coordinates of k are in the reciprocal axes of the conventional cell.", "The remaining notes are on the crystal's structure and ground state.", "The gap of a halide in r²SCAN+rVV10 is typically 25 to 35% too narrow, by our tests."], "structure": {"cell": {"a": 21.891, "b": 5.006, "c": 10.049, "beta": 103.67}, "sites": [["Rb", "4i", 0.3347, 0, 0.1694], ["K", "2a", 0, 0, 0], ["K", "4i", 0.3325, 0, 0.6659], ["In", "2c", 0, 0, 0.5], ["I", "4i", 0.1643, 0, 0.0899], ["I", "4i", 0.1657, 0, 0.5736], ["I", "4i", 0.4964, 0, 0.7465]], "relaxed_in": "r²SCAN+rVV10", "starting_structure": "a calculated one from the Alexandria database"}, "values": {"electron_mass_mₑ": 0.76, "electron_masses_by_direction_mₑ": {"along b": 0.33, "along c": 1.1, "normal to the bc plane": 43}, "electron_density_of_states_mass_mₑ": 1.5, "effective_density_of_conduction_states_at_300_K_per_cm3": 4.7e+19, "conduction_bottom_at": "zone-boundary point k = (1, 0, −0.5)", "distance_to_the_next_conduction_band_eV": 0.35, "hole_mass_mₑ": 2.9, "hole_masses_by_direction_mₑ": {"at 23° from c": 1.9, "at 10° from [101]": 3.5, "along b": 4.2}, "hole_density_of_states_mass_mₑ": 4.0, "effective_density_of_valence_states_at_300_K_per_cm3": 2e+20, "valence_top_at": "near k = (1, 0.13, −0.5)", "distance_to_the_next_valence_band_eV": 0.95}, "ground_state": {"method": "r²SCAN+rVV10", "program": "dft", "energy_above_hull_meV_per_atom": 16, "magnetic_order": "none"}, "notes_on_the_results": {"notes": ["The valence band comes within 0.02 eV of its top at the zone-boundary point k = (1, 0, −0.5) too."]}, "run_times": {"this_property": ["r²SCAN+rVV10 single point with band energies, 5 runs (12 atoms, 24 k-points): from 11 s (bands at 35 k-points) to 63 s (bands at 320 k-points) on 16 vCPUs, summing to 2.1 min.", "r²SCAN+rVV10 single point with band energies (12 atoms, 24 k-points, bands at 1 k-point): 15 s on 4 vCPUs (Intel Xeon).", "BoltzTraP2, band interpolation and Boltzmann transport (12 atoms, 3 bands, 492 irreducible k-points): 4 s on 4 vCPUs (AMD EPYC).", "Together these used 35 vCPU-minutes."]}}